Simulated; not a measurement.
{"formula": "SrCoGa5", "space_group": "P4/mmm", "property": "relaxed structure and formation energy", "method": {"name": "r²SCAN", "program": "dft", "known_error": "On alloys and other crystals with few anions or none in our tests, it missed measured formation enthalpies by 0.05 eV per atom and volumes by 1.5% on average. Its competing phases and elements may have used any of our builds. Put on one zero, their energies agreed within 0.13 meV per atom in nine of ten, but about one magnetic run in fifty ended in another state."}, "notes": ["A learned potential took the relaxation's first steps, and DFT finished it. No distortion of lower symmetry was looked for, except any that an order of spins or orbitals brings, so the crystal may be unstable against one.", "The hull is built from a list of measured and predicted phases of these elements, in the same method. Most of those were relaxed by a learned potential and then loosely by DFT, which in a few left the potential's cell as it was.", "In our tests the cohesive energies of 22 transition metals missed by 0.4 eV per atom on average, and a compound carries its elements' errors in proportion.", "The states at the Fermi level are averaged over about 0.1 eV.", "A label such as Ga1 counts that element's sites, in the structure's order.", "Our list of phases has no other structure of this formula, so none was compared.", "r²SCAN puts the magnetic metals Cr, Fe and Co too low in energy beside many of their compounds, so one that has been made can seem unstable, most of all where that element is among its competing phases. In our tests, the formation energies of CoSb, Co₂P, Zr₂Co, HfCo₂, FeGe, FeSi and Cr₃Si lay about 0.1 to 0.2 eV per atom above measured ones, but those of Pt's alloys with Cr or Fe (CrPt₃, FePt, FePt₃ and Fe₃Pt) lay about as far below."], "structure": {"cell": {"a": 4.292, "c": 7.008}, "sites": [["Sr", "1a", 0, 0, 0], ["Co", "1b", 0, 0, 0.5], ["Ga", "1c", 0.5, 0.5, 0], ["Ga", "4i", 0, 0.5, 0.3193]], "relaxed_in": "r²SCAN", "before_relaxation": {"source": "a calculated one from the Alexandria database", "space_group": "P4/mmm", "cell": {"a": 4.326, "c": 7.111}, "sites": [["Sr", "1a", 0, 0, 0], ["Co", "1b", 0, 0, 0.5], ["Ga", "1c", 0.5, 0.5, 0], ["Ga", "4i", 0, 0.5, 0.3184]]}}, "values": {"formation_energy_eV_per_atom": -0.206, "energy_above_hull_meV_per_atom": 190, "cohesive_energy_eV_per_atom": 3.17, "band_gap_eV": 0.0, "states_at_fermi_level_per_eV_per_atom": 0.33, "unenhanced_sommerfeld_coefficient_mJ_per_K2_per_mol_of_atoms": 0.78, "density_g_per_cm3": 6.37, "volume_Å3_per_atom": 18.44, "magnetic_order": "none", "dimensions_of_bonding": 3, "is_polar": false, "nearest_neighbours_Å": {"Co–Ga": 2.49, "Sr–Ga": 3.03}, "neighbours": {"Sr": "12 Ga (4 at 3.03 and 8 at 3.10 Å)", "Co": "8 Ga at 2.49 Å [cube]", "Ga1": "4 Sr at 3.03 Å and 8 Ga at 3.10 Å [cuboctahedron]", "Ga2": "2 Co at 2.49 Å, 7 Ga (1 at 2.53, 4 at 3.03 and 2 at 3.10 Å) and 2 Sr at 3.10 Å"}, "shortest_distances_of_other_pairs_Å": {"Sr–Co": 3.5}, "lowest_mixture_of_other_formulas": [{"formula": "SrGa4", "space_group": "I4/mmm", "share_of_atoms": 0.714, "formation_energy_eV_per_atom": -0.479, "structure_is_from": "the Materials Project"}, {"formula": "CoGa", "space_group": "Pm-3m", "share_of_atoms": 0.286, "formation_energy_eV_per_atom": -0.189, "structure_is_from": "the Materials Project"}], "energy_above_that_mixture_meV_per_atom": 190}, "notes_on_the_results": {"notes": ["The formation energy is relative to fcc Sr (ferromagnetic in r²SCAN, unlike the real metal; the moments lower that metal by about 8 meV per Sr atom), ferromagnetic fcc Co (lower in r²SCAN than its usual form) and α-Ga.", "No lower state came from starting with parallel or opposed spins. The first, coarse run had moments, which died in the relaxation."]}, "run_times": {"relaxation_and_ground_state": ["The learned potential PET-OMat, first guess at the structure, which DFT may not use (7 atoms): 5 s on 4 vCPUs (AMD EPYC).", "r²SCAN single point, 9 runs: from 5 s (7 atoms, 256 k-points, light settings) to 44 s (14 atoms, 128 k-points, spin-polarised, light settings) on 4 vCPUs, summing to 2.7 min.", "r²SCAN relaxation, 3 runs (7 atoms): from 8 s (640 k-points, 3 steps) to 13 s (294 k-points, spin-polarised, 5 steps) on 16 vCPUs (Intel Xeon), summing to 33 s.", "r²SCAN single point with band energies (7 atoms, 384 k-points, bands at 160 k-points): 22 s on 4 vCPUs (Intel Xeon).", "Together these used 22 vCPU-minutes."]}}